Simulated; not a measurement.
{"formula": "Ba4PdCu", "space_group": "P2/m", "property": "relaxed structure and formation energy", "method": {"name": "r²SCAN+rVV10", "program": "dft", "known_error": "On layered crystals in our tests, it missed measured formation enthalpies by 0.08 eV per atom and volumes by 1.9% on average. Its competing phases and elements may have used any of our builds. Put on one zero, their energies agreed within 0.13 meV per atom in nine of ten, but about one magnetic run in fifty ended in another state."}, "notes": ["A learned potential took the relaxation's first steps, and DFT finished it. No distortion of lower symmetry was looked for, except any that an order of spins or orbitals brings, so the crystal may be unstable against one.", "The hull is built from a list of measured and predicted phases of these elements, in the same method. Most of those were relaxed by a learned potential and then loosely by DFT, which in a few left the potential's cell as it was.", "In our tests the cohesive energies of 22 transition metals missed by 0.4 eV per atom on average, and a compound carries its elements' errors in proportion.", "The states at the Fermi level are averaged over about 0.1 eV.", "A label such as Ba1 counts that element's sites, in the structure's order.", "The formation energy is relative to bcc Ba, fcc Pd (ferromagnetic in r²SCAN+rVV10, unlike the real metal; the moments lower that metal by about 10 meV per Pd atom) and fcc Cu.", "Our list of phases has no other structure of this formula, so none was compared."], "caution": "Some of these results are doubtful; see the notes after them.", "values": {"formation_energy_eV_per_atom": -0.163, "energy_above_hull_meV_per_atom": 57, "cohesive_energy_eV_per_atom": 3.08, "band_gap_eV": 0.0, "states_at_fermi_level_per_eV_per_atom": 0.76, "unenhanced_sommerfeld_coefficient_mJ_per_K2_per_mol_of_atoms": 1.79, "density_g_per_cm3": 4.43, "volume_Å3_per_atom": 44.96, "magnetic_order": "ferromagnetic", "kind_of_order_is_decided_in_this_method": false, "net_moment_μB_per_formula_unit": 0.53, "dimensions_of_bonding": 2, "is_polar": false, "nearest_neighbours_Å": {"Ba–Pd": 3.13, "Ba–Cu": 3.2}, "neighbours": {"Ba1": "1 Pd at 3.13 Å and 2 Cu at 3.20 Å", "Ba2": "2 Pd at 3.16 Å and 1 Cu at 3.24 Å", "Pd": "6 Ba (2 at 3.13 and 4 at 3.16 Å) [octahedron, angles 86 to 94°]", "Cu": "6 Ba (4 at 3.20 and 2 at 3.24 Å) [octahedron, angles 85 to 95°]"}, "lowest_mixture_of_other_formulas": [{"formula": "Ba10Pd3", "space_group": "C2", "share_of_atoms": 0.722, "formation_energy_eV_per_atom": -0.3, "structure_is_from": "our own calculations"}, {"formula": "BaCu", "space_group": "P6_3/mmc", "share_of_atoms": 0.213, "formation_energy_eV_per_atom": -0.016, "structure_is_from": "the Materials Project"}, {"formula": "BaCu13", "space_group": "Fm-3c", "share_of_atoms": 0.065, "formation_energy_eV_per_atom": -0.004, "structure_is_from": "the Materials Project"}], "energy_above_that_mixture_meV_per_atom": 57}, "structure": {"cell": {"a": 7.763, "b": 4.611, "c": 8.042, "beta": 110.43}, "sites": [["Ba", "2m", 0.2362, 0, 0.7536], ["Ba", "2n", 0.239, 0.5, 0.241], ["Pd", "1a", 0, 0, 0], ["Cu", "1f", 0, 0.5, 0.5]], "relaxed_in": "r²SCAN+rVV10", "before_relaxation": {"source": "a calculated one from the Alexandria database", "space_group": "P2/m", "cell": {"a": 7.955, "b": 4.692, "c": 8.151, "beta": 109.91}, "sites": [["Ba", "2m", 0.2323, 0, 0.7503], ["Ba", "2n", 0.234, 0.5, 0.2383], ["Pd", "1a", 0, 0, 0], ["Cu", "1f", 0, 0.5, 0.5]]}}, "notes_on_the_results": {"notes": ["The strongest bonds, judged by their lengths, form layers, and the shortest contact between those is Ba–Ba at 4.60 Å.", "The magnetic order is undecided, since no order with opposed spins was tried. DFT often gives a metal weak moments that the real one lacks, so this one's may not be real.", "The Ba–Ba contact of 4.60 Å isn't counted as a bond, but is at most 5% longer than the bonds in Ba metal, so the crystal's bonding may well be three-dimensional after all."]}, "run_times": {"relaxation_and_ground_state": ["The learned potential PET-MAD, first guess at the structure, which DFT may not use (6 atoms): 17 s on 4 vCPUs (AMD EPYC).", "r²SCAN+rVV10 single point, 2 runs (6 atoms): 13 s (120 k-points, light settings) and 23 s (36 k-points, spin-polarised) on 4 vCPUs (AMD EPYC).", "r²SCAN+rVV10 single point, 2 runs (6 atoms, 120 k-points, spin-polarised, light settings): 10 to 11 s each on 16 vCPUs (AMD EPYC).", "r²SCAN+rVV10 relaxation, 4 runs (6 atoms): from 8 s (128 k-points, 6 steps) to 46 s (336 k-points, spin-polarised, 4 steps) on 16 vCPUs (AMD EPYC), summing to 97 s.", "r²SCAN+rVV10 single point with band energies (6 atoms, 336 k-points, bands at 264 k-points, spin-polarised): 36 s on 16 vCPUs (AMD EPYC).", "Together these used 45 vCPU-minutes."]}}